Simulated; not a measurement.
{"formula": "Mg13Al14", "space_group": "Im-3m", "property": "electron–phonon coupling and superconductivity", "method": {"name": "An attempt at harmonic phonons and their coupling to the electrons by linear response in r²SCAN, without spin–orbit coupling", "program": "dft", "known_error": "In our tests, several metals that have been made had an imaginary phonon in PBEsol, and of the 48 that didn't, three had one in r²SCAN."}, "notes": ["The remaining notes are on the crystal's structure and ground state.", "A real form can lie above another if it is made at high pressure or temperature. DFT can also misrank two forms, as r²SCAN puts rutile above anatase, and hcp Co above bcc."], "caution": "The crystal's structure or ground state is in some doubt; see the notes after the results.", "structure": {"cell": {"a": 10.09}, "sites": [["Mg", "2a", 0, 0, 0], ["Mg", "24h", 0, 0.3425, 0.3425], ["Al", "12e", 0.3037, 0, 0], ["Al", "16f", 0.1709, 0.1709, 0.1709]], "relaxed_in": "r²SCAN", "starting_structure": "a calculated one from the Materials Project"}, "values": {"electron_phonon_coupling_lambda": null, "superconducting_temperature_K": null}, "ground_state": {"method": "r²SCAN", "program": "dft", "energy_above_hull_meV_per_atom": 101, "magnetic_order": "none"}, "notes_on_the_results": {"notes": ["No value is given. In r²SCAN it has an imaginary harmonic phonon, of 10.0i meV at Γ. The crystal may distort, or be held by its atoms' own motion, or the functional may be wrong. Over the three modes of that frequency, Al has 71% of the atoms' mean square displacement and Mg 29%. Of the mean square motion between Al and its nearest neighbours (Mg and Al), nearly all is across the bonds.", "The remaining notes are on the crystal's structure and ground state.", "Another structure of this formula, one built by analogy with a form of Ca₁₃Al₁₄, in space group C2/m, lies 46 meV per atom below the crystal."]}, "run_times": {"this_property": ["r²SCAN single point (27 atoms, 3×3×3 k-mesh): 7 s on 4 vCPUs (AMD EPYC).", "r²SCAN single point (27 atoms, 6×6×6 k-mesh): 8 s on 16 vCPUs (AMD EPYC).", "r²SCAN relaxation, 2 runs (27 atoms, 4 steps): 8 s (5×5×5 k-mesh) and 12 s (6×6×6 k-mesh) on 16 vCPUs (AMD EPYC).", "r²SCAN DFPT electron–phonon coupling with its ground state, Boltzmann resistivity and Eliashberg equations, stopped early after an imaginary phonon (27 atoms, 4×4×4 k-mesh, 2×2×2 q-mesh): 97 s on 60 vCPUs (AMD EPYC).", "Together these used 1.7 vCPU-hours."]}}